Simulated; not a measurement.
{"material": "NiAl(110) on MgGa₂O₄(001) (spinel structure)", "family": "metal films on ceramics with which they would react", "design": {"metal": "NiAl(110)", "substrate": "MgGa2O4(001)"}, "interface": "NiAl(110) on MgGa₂O₄(001) (spinel structure)", "metal_structure": "caesium chloride", "model": "A clean film on a clean face, at 0 K. It is strained to a common cell with at least six of its atoms to a layer, and never to a smaller one or a multiple of that, even where the two lattices match, so it usually meets the face at many different sites. The work of adhesion is the work to part them, or twice the metal's surface energy if that is less. The contact angle follows from it by the Young–Dupré equation.", "method": "r²SCAN+rVV10 with PAW at 450 eV, in the DFT code. The learned potential PET-MAD searched for the face's reconstruction and the film's placing, and DFT relaxed the lowest that it found, with the ceramic's lower half held and the film's outer layers rigid. There is no dipole correction. Each material's crystal and surface energy, and an insulator's band edges, were calculated once beforehand, and aren't among this design's timed runs.", "check_against_measurements": {"summary": "This method failed its check. On 45 pairs that would react, changes in the work of adhesion were 1.3 J/m² from those of liquid drops, mostly read at second hand, where 0.45 was allowed and predicting none gives 0.94. Under half of the large changes had the right sign. The drops' works were divided by 0.78, for temperature. A real drop lies on the products of its reaction, while this film lies on the unreacted crystal. The angle was not scored, and the height and any barrier are unchecked.", "properties": {}}, "warnings": ["This face is polar, so half of its outermost plane was moved to the slab's other side. A real one may be compensated otherwise.", "The film is perfectly ordered, and none of its elements is let gather at a face. Its contact angle is only formal."], "work_of_adhesion_J_per_m2": 0.8, "work_to_part_J_per_m2": 0.8, "work_to_part_before_sides_relax_J_per_m2": 1.64, "work_to_part_by_PET_MAD_J_per_m2": 0.5, "given_back_as_sides_relax_J_per_m2": {"film": 0.18, "ceramic": 0.66}, "contact_angle_degrees": 127, "metal_surface_energy_J_per_m2": 2.0, "ceramic_surface_energy_mean_of_both_faces_J_per_m2": 1.37, "first_layer_above_highest_ceramic_atom_angstrom": 2.13, "first_layer_to_nearest_ceramic_atom": {"Al–Mg": {"least_angstrom": 2.95, "mean_angstrom": 3.47, "film_atoms": 6, "film_atoms_near_the_least": 3, "near_means_within_angstrom": 0.35}, "Al–O": {"least_angstrom": 1.89, "mean_angstrom": 2.53, "film_atoms": 6, "film_atoms_near_the_least": 3, "near_means_within_angstrom": 0.35}, "Al–Ga": {"least_angstrom": 2.84, "mean_angstrom": 3.09, "film_atoms": 6, "film_atoms_near_the_least": 4, "near_means_within_angstrom": 0.35}, "Ni–Mg": {"least_angstrom": 2.91, "mean_angstrom": 3.73, "film_atoms": 6, "film_atoms_near_the_least": 2, "near_means_within_angstrom": 0.35}, "Ni–O": {"least_angstrom": 2.31, "mean_angstrom": 2.96, "film_atoms": 6, "film_atoms_near_the_least": 1, "near_means_within_angstrom": 0.35}, "Ni–Ga": {"least_angstrom": 2.5, "mean_angstrom": 3.11, "film_atoms": 6, "film_atoms_near_the_least": 2, "near_means_within_angstrom": 0.35}}, "in_the_top_angstrom_of_a_cell_of_the_bare_face": "8 O, 3 Mg and 4 Ga", "area_angstrom2": 69.2, "film_principal_strains": [0.0295, -0.0293], "angle_as_laid_between_film_shortest_in_plane_bond_and_face_shortest_repeat_degrees": 33.7, "k_mesh": [3, 3, 1], "electron_barrier_with_HSE06_edges_eV": 1.39, "ceramic_HSE06_gap_on_its_mesh_eV": 5.2, "barrier_range_over_the_middle_atoms_eV": 0.76, "barrier_definition": "The bulk's HSE06 conduction edge, lined up on the electrostatic potential at the slab's middle atoms, less the slab's r²SCAN+rVV10 Fermi level. The range is the span of those atoms' line-ups. That span is between single sites of a thin, relaxed slab, and isn't the mean's error. In 173 test designs the innermost atoms alone moved the mean by at most about 0.25 eV.", "bulk_HSE06_and_r2SCAN_edges_seconds_on_16_CPUs": 27, "crystals": ["NiAl is indexed in Pm-3m, with a = 2.857 Å, as DFT relaxed it. It started from the Crystallography Open Database's entry 9008802, which PET-MAD relaxed first."], "structure_relaxed_by_PET_MAD": {"cell_angstrom": [[5.883, 5.883, 0.0], [-5.883, 5.883, 0.0], [0.0, 0.0, 26.101]], "elements": ["Mg", "O", "O", "O", "O", "Ga", "Ga", "Ga", "Ga", "O", "O", "O", "O", "Mg", "Mg", "O", "O", "O", "O", "Ga", "Ga", "Ga", "Ga", "O", "O", "O", "O", "Mg", "Mg", "O", "O", "O", "O", "Ga", "Ga", "Ga", "Ga", "O", "O", "O", "O", "Mg", "Mg", "O", "O", "O", "O", "Ga", "Ga", "Ga", "Ga", "O", "O", "O", "O", "Mg", "Al", "Al", "Al", "Al", "Al", "Al", "Ni", "Ni", "Ni", "Ni", "Ni", "Ni", "Al", "Al", "Al", "Al", "Al", "Al", "Ni", "Ni", "Ni", "Ni", "Ni", "Ni", "Al", "Al", "Al", "Al", "Al", "Al", "Ni", "Ni", "Ni", "Ni", "Ni", "Ni", "Al", "Al", "Al", "Al", "Al", "Al", "Ni", "Ni", "Ni", "Ni", "Ni", "Ni"], "positions_angstrom": [[-1.439, 1.466, 5.757], [0.004, 5.614, 5.52], [-0.006, 11.727, 5.5], [0.004, 2.979, 5.5], [-0.006, 9.092, 5.522], [-1.426, 10.294, 5.784], [-1.409, 4.402, 5.764], [1.422, 4.412, 5.784], [1.407, 10.305, 5.764], [3.06, 5.731, 5.735], [-3.066, 5.73, 5.709], [2.822, 3.096, 5.731], [-2.819, 3.093, 5.712], [1.44, 1.476, 5.753], [-0.002, 7.354, 6.497], [1.621, 4.428, 7.716], [-4.273, 4.397, 7.688], [4.261, 4.395, 7.716], [-1.611, 4.428, 7.688], [-2.91, 8.828, 7.816], [2.905, 8.835, 7.774], [-2.906, 5.873, 7.773], [2.908, 5.879, 7.814], [-1.558, 7.348, 7.798], [4.197, 7.361, 7.781], [-4.199, 7.348, 7.779], [1.556, 7.36, 7.799], [-0.0, 10.296, 8.787], [-0.0, 4.412, 8.787], [-2.91, 8.646, 9.766], [2.963, 8.749, 9.783], [-2.932, 6.0, 9.75], [3.009, 6.138, 9.843], [-4.411, 7.361, 9.743], [1.479, 7.41, 9.819], [-1.408, 7.372, 9.744], [-1.432, 1.552, 9.654], [-0.021, 2.779, 9.965], [0.072, 8.738, 10.039], [-0.015, 0.157, 9.878], [0.006, 6.034, 9.875], [2.98, 5.821, 11.898], [-2.893, 4.453, 10.994], [-1.364, 7.414, 11.806], [-1.242, 1.217, 12.274], [1.368, 1.521, 11.77], [1.349, 7.144, 11.816], [0.064, 11.696, 11.743], [-0.121, 5.913, 11.807], [0.061, 2.916, 12.139], [0.06, 8.788, 12.146], [1.671, 4.251, 12.323], [1.348, 10.403, 12.234], [-1.329, 10.267, 12.09], [-1.139, 4.384, 11.904], [3.022, 2.881, 11.75], [1.138, 10.73, 14.211], [3.95, 13.695, 14.503], [-1.034, 12.82, 14.208], [1.906, 15.786, 14.206], [-2.918, 14.697, 14.6], [0.015, 17.69, 14.683], [3.499, 11.265, 14.645], [0.489, 8.355, 14.603], [1.49, 13.257, 14.513], [-1.418, 10.287, 14.404], [-0.458, 15.185, 14.636], [-3.424, 12.282, 14.692], [2.46, 12.272, 16.52], [-0.493, 9.349, 16.519], [0.52, 14.197, 16.535], [-2.396, 11.262, 16.506], [-1.455, 16.182, 16.595], [-4.395, 13.258, 16.603], [1.946, 9.836, 16.553], [4.906, 12.79, 16.614], [0.024, 11.767, 16.386], [2.938, 14.736, 16.505], [-1.912, 13.703, 16.562], [1.036, 16.637, 16.56], [1.0, 10.793, 18.58], [3.942, 13.735, 18.58], [-0.961, 12.754, 18.58], [1.981, 15.696, 18.58], [-2.922, 14.715, 18.58], [0.02, 17.657, 18.58], [3.452, 11.283, 18.58], [0.51, 8.342, 18.58], [1.49, 13.244, 18.58], [-1.451, 10.303, 18.58], [-0.47, 15.205, 18.58], [-3.412, 12.264, 18.58], [2.471, 12.264, 20.601], [-0.47, 9.322, 20.601], [0.51, 14.225, 20.601], [-2.432, 11.283, 20.601], [-1.451, 16.186, 20.601], [-4.393, 13.244, 20.601], [1.981, 9.812, 20.601], [4.922, 12.754, 20.601], [0.02, 11.774, 20.601], [2.961, 14.715, 20.601], [-1.941, 13.735, 20.601], [1.0, 16.676, 20.601]]}, "structure_relaxed_by_DFT": {"cell_angstrom": [[5.883, 5.883, 0.0], [-5.883, 5.883, 0.0], [0.0, 0.0, 26.101]], "elements": ["Mg", "O", "O", "O", "O", "Ga", "Ga", "Ga", "Ga", "O", "O", "O", "O", "Mg", "Mg", "O", "O", "O", "O", "Ga", "Ga", "Ga", "Ga", "O", "O", "O", "O", "Mg", "Mg", "O", "O", "O", "O", "Ga", "Ga", "Ga", "Ga", "O", "O", "O", "O", "Mg", "Mg", "O", "O", "O", "O", "Ga", "Ga", "Ga", "Ga", "O", "O", "O", "O", "Mg", "Al", "Al", "Al", "Al", "Al", "Al", "Ni", "Ni", "Ni", "Ni", "Ni", "Ni", "Al", "Al", "Al", "Al", "Al", "Al", "Ni", "Ni", "Ni", "Ni", "Ni", "Ni", "Al", "Al", "Al", "Al", "Al", "Al", "Ni", "Ni", "Ni", "Ni", "Ni", "Ni", "Al", "Al", "Al", "Al", "Al", "Al", "Ni", "Ni", "Ni", "Ni", "Ni", "Ni"], "positions_angstrom": [[-1.439, 1.466, 5.757], [0.004, 5.614, 5.52], [-0.006, 11.727, 5.5], [0.004, 2.979, 5.5], [-0.006, 9.092, 5.522], [-1.426, 10.294, 5.784], [-1.409, 4.402, 5.764], [1.422, 4.412, 5.784], [1.407, 10.305, 5.764], [3.06, 5.731, 5.735], [-3.066, 5.73, 5.709], [2.822, 3.096, 5.731], [-2.819, 3.093, 5.712], [1.44, 1.476, 5.753], [-0.002, 7.354, 6.497], [1.621, 4.428, 7.716], [-4.273, 4.397, 7.688], [4.261, 4.395, 7.716], [-1.611, 4.428, 7.688], [-2.91, 8.828, 7.816], [2.905, 8.835, 7.774], [-2.906, 5.873, 7.773], [2.908, 5.879, 7.814], [-1.558, 7.348, 7.798], [4.197, 7.361, 7.781], [-4.199, 7.348, 7.779], [1.556, 7.36, 7.799], [0.0, 10.296, 8.787], [0.0, 4.412, 8.787], [-2.91, 8.651, 9.75], [2.958, 8.751, 9.772], [-2.939, 5.999, 9.738], [3.01, 6.136, 9.829], [-4.427, 7.373, 9.744], [1.474, 7.413, 9.826], [-1.404, 7.376, 9.747], [-1.427, 1.561, 9.66], [-0.013, 2.77, 9.889], [0.071, 8.74, 10.011], [-0.02, 0.151, 9.854], [0.012, 6.041, 9.857], [2.973, 5.814, 11.872], [-2.888, 4.456, 10.99], [-1.373, 7.41, 11.774], [-1.252, 1.19, 12.26], [1.35, 1.532, 11.739], [1.354, 7.142, 11.8], [0.052, 11.686, 11.71], [-0.129, 5.913, 11.803], [0.068, 2.922, 12.224], [0.059, 8.775, 12.167], [1.711, 4.235, 12.342], [1.343, 10.414, 12.224], [-1.328, 10.253, 12.058], [-1.11, 4.357, 11.818], [3.021, 2.871, 11.722], [1.16, 10.734, 14.164], [3.946, 13.685, 14.491], [-1.051, 12.814, 14.179], [1.924, 15.786, 14.202], [-2.911, 14.701, 14.576], [0.01, 17.683, 14.64], [3.494, 11.265, 14.642], [0.484, 8.363, 14.594], [1.47, 13.267, 14.514], [-1.4, 10.281, 14.368], [-0.448, 15.163, 14.638], [-3.435, 12.294, 14.677], [2.457, 12.274, 16.505], [-0.494, 9.355, 16.492], [0.52, 14.196, 16.532], [-2.392, 11.259, 16.465], [-1.448, 16.182, 16.571], [-4.4, 13.26, 16.577], [1.943, 9.845, 16.516], [4.908, 12.796, 16.589], [0.025, 11.767, 16.332], [2.936, 14.737, 16.492], [-1.909, 13.7, 16.541], [1.042, 16.632, 16.525], [0.999, 10.794, 18.549], [3.941, 13.735, 18.549], [-0.962, 12.755, 18.549], [1.98, 15.696, 18.549], [-2.923, 14.716, 18.549], [0.018, 17.658, 18.549], [3.45, 11.284, 18.549], [0.509, 8.342, 18.549], [1.489, 13.245, 18.549], [-1.452, 10.304, 18.549], [-0.472, 15.206, 18.549], [-3.413, 12.265, 18.549], [2.47, 12.265, 20.569], [-0.472, 9.323, 20.569], [0.509, 14.226, 20.569], [-2.433, 11.284, 20.569], [-1.452, 16.187, 20.569], [-4.394, 13.245, 20.569], [1.98, 9.813, 20.569], [4.921, 12.755, 20.569], [0.018, 11.774, 20.569], [2.96, 14.716, 20.569], [-1.942, 13.735, 20.569], [0.999, 16.677, 20.569]]}, "notes_on_the_results": {"warnings": ["The ceramic's top, from which the height is taken, is at its highest O, and 0.29 Å above the bare face's. Of the atoms in its outer 1 Å, 3 of 8 O have risen by 0.20 to 0.43 Å, 2 of 4 Ga have risen by 0.37 to 0.45 Å and 1 of 8 O has sunk by 0.21 Å. The rest have kept their heights within 0.1 Å.", "By PET-MAD's energies of known phases, these two would react, by 0.45 eV an atom. This is their contact before any new phase has grown."]}, "run_times": ["search of a film's placings with PET-MAD (104 atoms): 112 s on 16 vCPUs (AMD EPYC).", "r²SCAN+rVV10 relaxation of a slab, 5 runs (48 to 104 atoms): 25 to 350 s each on 16 vCPUs (AMD EPYC, Intel Xeon).", "r²SCAN+rVV10 levels of a slab (104 atoms): 139 s on 16 vCPUs (Intel Xeon)."]}